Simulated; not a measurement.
{"material": "amorphous SiO₂/largely crystalline HfO₂ with an oxide layer of 75% Ba and 25% Eu", "family": "dipole layers between amorphous silica and largely crystalline hafnia", "design": {"dopant": "Eu", "codopant": "Ba", "share": 75}, "added_cations_1e14_per_cm2": {"Ba": 5.44, "Eu": 1.81}, "method": "Learned potentials made this structure. NEP89 quenched the two films, and PET-MAD relaxed them, and then, with every mass set to 25 u, melted the middle of the stack at 5000 K, held it at 3200 K for 4.5 ps, cooled it to 1400 K in 9 ps and then to 100 K, and relaxed it. r²SCAN in VASP at 420 eV (PAW, Γ point, dipole correction) then relaxed it for up to 12 steps, towards 0.12 eV/Å. Atoms tagged 0 stayed where the potentials put them, and those tagged 2 moved as one body. A threshold shift is the vacuum step of a blank, which is the same stack with a layer of HfO₂, less this stack's. The learned potential is poor for open 4f shells, so it melted Y in place of Eu, and only the DFT relaxation tells the two apart. There Eu is trivalent, with its 4f electrons held in the core, so their levels are left out of the gap. Our DFT code has no PAW file of Eu, Gd or Yb with 4f in the core, so VASP calculated these cells. The undoped ones are our DFT code's.", "check_against_measurements": "This method missed its check: for six elements, differences between mean shifts were 0.32 V off, where 0.25 was allowed and predicting no change gives 0.44. That supports a large change's direction, and not its size. The other quantities are unchecked. No measured shift was compared for Ba. No measured shift was compared for Eu.", "limits": "There is no silicon channel, gate metal or fixed charge, and the layer was put at the interface by hand. The potentials have no explicit long-range electrostatics. PET-MAD's energies favour large dipoles more than r²SCAN's do, so it probably exaggerates differences between layers. The slab's free faces can set its gap. The melt's height is fixed by an assumed volume for each oxide, which the added thickness mostly repeats.", "note": "This is one small glass. Its step scatters from glass to glass by 0.6 to 1.2 V, depending on the layer, so only the mean of many is a prediction. A state's shares are of its weight inside VASP's PAW spheres, and another division would give other shares.", "zero_of_the_shifts": "The blank only adds HfO₂ to HfO₂, which should shift nothing, yet its vacuum step lies 0.26 ± 0.05 V from that of the stack with no layer, for an unknown cause. So the zero of these shifts is unsure by about that much, and those from the blank were mostly more negative than the measured ones.", "threshold_shift_of_all_cells_V": {"mean": -1.198, "standard_error": 0.086, "cells": 127, "mean_from_the_stack_with_no_layer": -0.934}, "r2SCAN": {"vacuum_step_hafnia_less_silica_eV": 0.442, "slab_gap_eV": 3.777, "highest_filled_state_shares": {"O": 0.95, "Si": 0.0, "Hf": 0.05, "Ba": 0.0, "Eu": 0.0}, "lowest_empty_state_shares": {"O": 0.58, "Si": 0.34, "Hf": 0.03, "Ba": 0.05, "Eu": 0.0}, "threshold_shift_V": -1.358, "largest_force_left_eV_per_angstrom": 0.105, "dopants": {"Ba": {"effective_coordination_number": 5.46, "oxygen_bond_angstrom": 2.739, "share_of_its_oxygens_on_Si": 0.67, "share_of_its_oxygens_on_Hf": 0.38}, "Eu": {"effective_coordination_number": 6.67, "oxygen_bond_angstrom": 2.32, "share_of_its_oxygens_on_Si": 0.14, "share_of_its_oxygens_on_Hf": 0.93}}, "Si_O_Si_bridges": 42, "oxygens_on_one_Si": 12, "O_O_bonds": 0}, "structure_from_the_learned_potentials": {"cell_angstrom": [10.5, 10.5, 30.0], "elements": "O O O O O O O O O O Si O O Si O Si O Si Si Si O O Si O Si Si O O O O O O O O O Si Si Si Si O O O O Si Si Si Si O O O O O O Si O Si Si Si O Si Si O O O Si O O O O O O O O O Hf O O Hf O O O O Hf Hf O Hf Hf O O O O O O O Hf Hf Hf O O O Hf O O O O Hf O O O O O Hf Hf O O O O Hf O O O Hf Hf O O Hf Hf O O O Hf O Hf O O Hf Hf O Hf O Hf O O O O O Ba Ba Eu Ba O Ba O O O O O O Eu Ba Ba", "tags": "11111101011001100110110011000111111010000000110010101101010001010100000021221212222211112112111112211221111222121222221121212211222221111121221111111111111111111", "positions_angstrom": [[8.614, 6.886, 10.937], [6.148, 8.047, 10.434], [0.071, 2.16, 11.225], [2.029, 3.837, 11.559], [1.021, 2.263, 19.079], [9.396, 3.214, 15.277], [4.453, 9.65, 6.928], [0.326, 0.611, 13.445], [8.537, 1.467, 6.479], [4.738, 7.015, 13.752], [3.674, 7.138, 12.575], [7.376, 3.233, 5.166], [0.946, 4.693, 7.168], [2.026, 4.51, 13.088], [8.288, 9.302, 9.781], [6.876, 3.673, 9.089], [5.668, 2.308, 6.691], [4.319, 2.46, 17.234], [0.83, 3.413, 10.563], [7.638, 4.477, 6.207], [7.58, 4.628, 10.184], [6.981, 2.117, 9.522], [7.037, 1.801, 5.951], [3.736, 7.984, 8.987], [2.045, 4.878, 17.344], [9.724, 10.007, 9.592], [4.227, 7.091, 6.58], [0.634, 2.072, 6.759], [2.06, 8.692, 7.061], [10.327, 10.166, 11.09], [2.397, 6.109, 12.927], [4.215, 6.554, 11.079], [2.979, 3.607, 13.989], [0.49, 4.616, 13.694], [8.376, 1.046, 12.264], [10.15, 5.696, 7.191], [7.019, 0.105, 12.254], [1.544, 3.213, 7.497], [5.978, 0.838, 9.338], [6.539, 0.26, 5.574], [0.088, 8.867, 8.893], [5.784, 6.479, 8.556], [7.687, 3.846, 7.705], [4.573, 2.698, 7.817], [7.679, 8.239, 10.835], [4.935, 7.199, 9.785], [0.469, 8.68, 7.311], [9.09, 5.178, 6.066], [7.64, 9.063, 12.244], [5.279, 3.87, 8.731], [5.973, 0.28, 10.891], [10.352, 9.984, 6.536], [10.229, 4.62, 10.71], [10.022, 0.931, 12.109], [9.738, 0.863, 8.666], [10.144, 4.607, 15.112], [5.798, 6.813, 6.949], [8.976, 5.478, 10.157], [4.536, 1.378, 8.773], [9.944, 0.983, 7.065], [3.575, 8.362, 7.398], [6.065, 0.435, 13.472], [6.461, 5.6, 6.12], [5.568, 2.668, 16.277], [6.073, 9.755, 6.791], [2.988, 8.625, 12.506], [9.519, 5.755, 8.685], [6.605, 8.215, 6.639], [3.15, 3.108, 7.156], [6.627, 10.364, 8.206], [1.504, 2.949, 9.085], [10.481, 7.232, 6.794], [4.677, 1.324, 23.017], [8.334, 5.158, 19.101], [1.175, 8.045, 24.406], [1.172, 9.299, 22.823], [6.361, 2.648, 20.933], [6.423, 5.46, 23.306], [4.859, 10.362, 19.165], [1.177, 6.574, 23.019], [6.423, 4.086, 24.776], [8.171, 9.301, 22.823], [9.924, 5.462, 23.306], [4.676, 2.793, 24.408], [4.59, 5.106, 19.2], [1.164, 3.678, 20.656], [9.796, 1.2, 19.38], [10.066, 5.181, 21.07], [8.174, 6.576, 23.016], [9.862, 2.676, 20.901], [2.863, 10.358, 21.139], [1.177, 4.048, 22.826], [1.247, 7.406, 19.442], [0.846, 4.633, 16.279], [3.026, 6.456, 19.566], [1.202, 8.945, 20.779], [0.12, 9.277, 17.214], [2.926, 1.646, 24.834], [2.924, 4.087, 24.785], [9.939, 10.455, 21.077], [8.156, 3.839, 20.637], [9.92, 1.647, 24.834], [2.926, 6.897, 24.834], [9.827, 7.911, 20.957], [8.952, 8.926, 15.931], [8.427, 7.176, 16.604], [1.458, 4.882, 18.895], [6.424, 9.337, 24.782], [8.175, 1.329, 23.008], [4.674, 6.576, 23.015], [4.491, 7.766, 19.015], [9.922, 0.211, 23.307], [4.666, 3.827, 20.712], [6.423, 6.895, 24.833], [9.924, 6.897, 24.832], [4.68, 9.3, 22.821], [4.671, 4.048, 22.825], [2.924, 0.211, 23.306], [6.425, 7.958, 20.826], [1.058, 9.995, 18.991], [1.173, 1.324, 23.023], [4.691, 9.03, 20.706], [4.676, 8.045, 24.406], [8.026, 10.394, 19.184], [2.925, 9.338, 24.775], [8.174, 2.795, 24.402], [6.439, 1.162, 19.6], [6.455, 5.144, 21.141], [8.174, 4.053, 22.82], [6.429, 1.644, 24.831], [8.173, 8.046, 24.407], [9.923, 4.089, 24.778], [6.427, 0.208, 23.306], [2.878, 5.175, 21.176], [3.45, 1.094, 17.041], [9.884, 6.53, 19.468], [8.132, 9.039, 20.674], [10.245, 7.185, 17.478], [1.174, 2.797, 24.41], [6.436, 10.465, 21.223], [2.925, 5.459, 23.311], [9.919, 9.338, 24.779], [8.088, 2.378, 19.076], [2.962, 2.683, 20.811], [8.276, 7.754, 18.903], [3.132, 3.65, 17.068], [4.048, 8.75, 16.694], [7.812, 1.344, 15.661], [6.396, 6.442, 19.196], [1.242, 1.84, 15.685], [9.198, 5.93, 15.205], [3.659, 0.553, 12.509], [4.803, 2.444, 18.832], [9.926, 0.676, 17.299], [6.506, 6.77, 16.884], [1.499, 9.356, 15.893], [3.019, 7.878, 21.074], [2.87, 6.261, 17.253], [2.846, 1.056, 19.328], [4.959, 5.127, 15.363], [0.515, 8.335, 13.621]]}, "structure_after_r2SCAN": {"cell_angstrom": [10.5, 10.5, 30.0], "elements": "O O O O O O O O O O Si O O Si O Si O Si Si Si O O Si O Si Si O O O O O O O O O Si Si Si Si O O O O Si Si Si Si O O O O O O Si O Si Si Si O Si Si O O O Si O O O O O O O O O Hf O O Hf O O O O Hf Hf O Hf Hf O O O O O O O Hf Hf Hf O O O Hf O O O O Hf O O O O O Hf Hf O O O O Hf O O O Hf Hf O O Hf Hf O O O Hf O Hf O O Hf Hf O Hf O Hf O O O O O Ba Ba Eu Ba O Ba O O O O O O Eu Ba Ba", "tags": "11111101011001100110110011000111111010000000110010101101010001010100000021221212222211112112111112211221111222121222221121212211222221111121221111111111111111111", "positions_angstrom": [[8.637, 6.875, 10.918], [6.172, 8.07, 10.4], [0.291, 2.154, 11.344], [2.194, 4.005, 11.296], [1.316, 1.846, 18.579], [9.646, 2.903, 14.93], [4.453, 9.65, 6.928], [0.29, 0.443, 13.446], [8.537, 1.467, 6.479], [4.97, 7.148, 13.698], [3.834, 7.128, 12.576], [7.376, 3.233, 5.166], [0.946, 4.693, 7.168], [2.284, 4.37, 12.901], [8.3, 9.296, 9.742], [6.876, 3.673, 9.089], [5.668, 2.308, 6.691], [4.667, 2.128, 16.734], [0.893, 3.422, 10.559], [7.638, 4.477, 6.207], [7.567, 4.635, 10.18], [6.989, 2.116, 9.493], [7.037, 1.801, 5.951], [3.736, 7.984, 8.987], [2.347, 4.496, 16.924], [9.73, 10.011, 9.587], [4.227, 7.091, 6.58], [0.634, 2.072, 6.759], [2.06, 8.692, 7.061], [10.37, 10.173, 11.049], [2.749, 5.94, 13.039], [4.31, 6.508, 11.072], [3.208, 3.278, 13.619], [0.73, 4.42, 13.399], [8.441, 1.075, 12.137], [10.15, 5.696, 7.191], [7.107, 0.104, 12.203], [1.544, 3.213, 7.497], [5.978, 0.838, 9.338], [6.539, 0.26, 5.574], [0.088, 8.867, 8.893], [5.784, 6.479, 8.556], [7.687, 3.846, 7.705], [4.573, 2.698, 7.817], [7.706, 8.233, 10.808], [4.953, 7.21, 9.782], [0.469, 8.68, 7.311], [9.09, 5.178, 6.066], [7.721, 9.06, 12.203], [5.279, 3.87, 8.731], [6.023, 0.288, 10.891], [10.352, 9.984, 6.536], [10.198, 4.545, 10.698], [10.093, 0.911, 12.104], [9.738, 0.863, 8.666], [10.369, 4.308, 14.788], [5.798, 6.813, 6.949], [8.984, 5.454, 10.158], [4.536, 1.378, 8.773], [9.944, 0.983, 7.065], [3.575, 8.362, 7.398], [6.25, 0.375, 13.503], [6.461, 5.6, 6.12], [5.888, 2.534, 15.806], [6.073, 9.755, 6.791], [3.046, 8.535, 12.447], [9.519, 5.755, 8.685], [6.605, 8.215, 6.639], [3.15, 3.108, 7.156], [6.627, 10.364, 8.206], [1.504, 2.949, 9.085], [10.481, 7.232, 6.794], [5.027, 0.811, 22.529], [8.718, 4.683, 18.636], [1.525, 7.532, 23.919], [1.522, 8.786, 22.336], [6.692, 2.166, 20.451], [6.774, 4.948, 22.819], [5.237, 9.888, 18.666], [1.527, 6.061, 22.531], [6.773, 3.573, 24.289], [8.521, 8.788, 22.336], [10.275, 4.95, 22.819], [5.027, 2.281, 23.921], [4.874, 4.626, 18.742], [1.494, 3.22, 20.196], [10.131, 0.734, 18.97], [10.43, 4.71, 20.595], [8.524, 6.064, 22.529], [10.196, 2.206, 20.442], [3.221, 9.87, 20.644], [1.528, 3.535, 22.339], [1.603, 6.988, 18.958], [1.099, 4.28, 15.92], [3.355, 6.009, 19.138], [1.55, 8.471, 20.322], [0.458, 8.846, 16.828], [3.277, 1.133, 24.346], [3.274, 3.574, 24.297], [10.282, 9.966, 20.632], [8.491, 3.358, 20.159], [10.27, 1.135, 24.346], [3.277, 6.385, 24.347], [10.173, 7.428, 20.46], [9.285, 8.57, 15.527], [8.703, 6.862, 16.24], [1.754, 4.485, 18.47], [6.774, 8.825, 24.294], [8.525, 0.816, 22.52], [5.025, 6.063, 22.527], [4.8, 7.312, 18.576], [10.272, -0.302, 22.82], [5.002, 3.346, 20.245], [6.774, 6.382, 24.346], [10.275, 6.384, 24.345], [5.031, 8.788, 22.334], [5.022, 3.536, 22.338], [3.274, -0.301, 22.819], [6.77, 7.495, 20.357], [1.356, 9.574, 18.568], [1.524, 0.811, 22.536], [5.03, 8.561, 20.232], [5.026, 7.532, 23.919], [8.372, 9.927, 18.749], [3.275, 8.826, 24.288], [8.525, 2.282, 23.915], [6.782, 0.679, 19.147], [6.799, 4.635, 20.659], [8.525, 3.54, 22.333], [6.779, 1.132, 24.344], [8.524, 7.533, 23.92], [10.273, 3.576, 24.29], [6.777, -0.304, 22.818], [3.209, 4.691, 20.711], [3.9, 0.727, 16.379], [10.258, 6.055, 18.988], [8.477, 8.551, 20.219], [10.584, 6.783, 17.008], [1.525, 2.284, 23.923], [6.77, 9.978, 20.748], [3.276, 4.946, 22.824], [10.27, 8.826, 24.291], [8.42, 1.908, 18.6], [3.299, 2.219, 20.3], [8.63, 7.295, 18.412], [3.392, 3.232, 16.673], [4.46, 8.298, 16.196], [8.112, 1.067, 15.508], [6.712, 5.96, 18.727], [1.409, 1.542, 15.562], [9.384, 5.589, 14.848], [3.818, 0.556, 12.979], [5.17, 1.986, 18.316], [10.221, 0.235, 16.922], [6.768, 6.457, 16.411], [1.81, 9.035, 15.516], [3.36, 7.399, 20.634], [3.201, 5.85, 16.808], [3.195, 0.595, 18.8], [5.245, 4.868, 14.919], [0.579, 8.198, 13.322]]}, "run_times": ["melt and quench of 2 cells with the learned potential PET-MAD, 64 runs (161 atoms): 1,944 to 5,264 s each on 4 vCPUs (AMD EPYC, Intel Xeon).", "r²SCAN relaxation in VASP, 128 runs (161 atoms): 1,142 to 6,429 s each on 16 vCPUs (AMD EPYC, Intel Xeon).", "HSE06 single point in VASP, 4 runs (161 atoms): 1,401 to 2,580 s each on 16 vCPUs (AMD EPYC)."]}